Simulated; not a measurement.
{"formula": "C7H8Cl3N", "space_group": "P2_1/c", "property": "band gap", "method": {"name": "HSE06, without phonons or spin–orbit coupling, but for the values that name the coupling", "program": "dft", "known_error": ""}, "notes": ["Coordinates of k are in the reciprocal axes of the conventional cell."], "values": {"band_gap_eV": 3.91, "gap_type": "indirect", "valence_top_at": "Γ", "conduction_bottom_at": "zone-boundary point k = (0.5, 0, 0)", "least_direct_gap_eV": 3.98, "least_direct_gap_at": "zone-boundary point k = (0.5, 0, 0)", "band_gap_with_spin_orbit_eV": 3.9}, "structure": {"cell": {"a": 7.113, "b": 14.447, "c": 8.341, "beta": 98.11}, "sites": [["C", "4e", 0.01, 0.1751, 0.3341], ["C", "4e", 0.1034, 0.6047, 0.2385], ["C", "4e", 0.212, 0.1633, 0.4042], ["C", "4e", 0.2483, 0.72, 0.7047], ["C", "4e", 0.2937, 0.6226, 0.292], ["C", "4e", 0.3076, 0.6218, 0.6925], ["C", "4e", 0.3666, 0.7108, 0.2759], ["H", "4e", 0.0264, 0.1877, 0.9015], ["H", "4e", 0.0431, 0.537, 0.2529], ["H", "4e", 0.2097, 0.5815, 0.6075], ["H", "4e", 0.2779, 0.1076, 0.3448], ["H", "4e", 0.2903, 0.228, 0.4029], ["H", "4e", 0.3853, 0.5681, 0.3481], ["H", "4e", 0.4521, 0.6159, 0.664], ["H", "4e", 0.5137, 0.7262, 0.3207], ["N", "4e", 0.0659, 0.7405, 0.651], ["Cl", "4e", 0.218, 0.132, 0.615], ["Cl", "4e", 0.2275, 0.0987, 0.9969], ["Cl", "4e", 0.3064, 0.5696, 0.889]], "relaxed_in": "r²SCAN+rVV10", "starting_structure": "a measured one from the Crystallography Open Database"}, "ground_state": {"method": "r²SCAN+rVV10", "program": "dft", "energy_above_hull_meV_per_atom": 182, "band_gap_eV": 3.01, "magnetic_order": "none"}, "notes_on_the_results": {"notes": ["The gap with spin–orbit coupling is HSE06's, less the 0.01 eV that the coupling takes from the gap in r²SCAN on this structure."]}, "run_times": {"this_property": ["HSE06 single point with band energies (76 atoms, 8 k-points, bands at 4 k-points): 34 s on 32 vCPUs (Intel Xeon).", "r²SCAN single point, 2 runs (76 atoms): 16 s (12 k-points) and 21 s (56 k-points) on 16 vCPUs.", "r²SCAN single point with band energies, 2 runs (76 atoms, 12 k-points): 49 s (bands at 30 k-points) and 51 s (bands at 49 k-points) on 16 vCPUs (Intel Xeon).", "r²SCAN+SOC single point with band energies (76 atoms, 12 k-points, with a search for the band edges over many further k-points): 26 s on 16 vCPUs (AMD EPYC).", "Together these used 62 vCPU-minutes.", "Of these, the runs added for a study of the band edges with spin–orbit coupling (methods run: r²SCAN, r²SCAN+SOC) used 43 vCPU-minutes.", "A calculation may also rest on runs that weren't added for it."]}}